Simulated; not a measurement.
{"formula": "TaVGe", "space_group": "P4/nmm", "property": "optical response and colour of a metal", "method": {"name": "r²SCAN", "program": "dft", "known_error": "In our tests on 21 metals, its reflectance near 633 nm missed the measured one by 4 percentage points in the median, but by 19 to 28 in copper, TiN and AuAl₂, and in an earlier test by 38 in VN."}, "notes": ["The spectrum is that of independent particles, without local fields or spin–orbit coupling. The free electrons' damping isn't calculated, but taken as 0.1 eV. The transitions between bands are smeared by 0.1 eV, and their lifetimes, which would smooth peaks and dips, are left out.", "A reflectance is a flat surface's at normal incidence, and the colour is that of its mirror reflection in daylight. They and ε are means over polarisations. The film is free-standing and has that mean ε, and the sunlight is AM1.5G. The sphere is far smaller than the wavelength, and a value for a range is a mean over photon energy.", "These are the figures of the magnetic order that is given, and can change much with that order. The plasma energy and colour can be far off if the moments are false.", "The lowest plasmon is taken as the first energy at which ε₁ rises through zero with an ε₂ under 2, or under 5 if that zero is sharp. The strongest peak of energy loss can lie far higher. Over 8 eV ε₁ often grazes zero, so the plasmon can be many eV wide, and another zero could have counted. Its energy hasn't been tested against measurement."], "caution": "The crystal's structure or ground state is in some doubt; see the notes after the results.", "structure": {"origin_choice": 2, "cell": {"a": 3.587, "c": 7.069}, "sites": [["Ta", "2c", 0.25, 0.25, 0.3632], ["V", "2a", 0.75, 0.25, 0], ["Ge", "2c", 0.25, 0.25, 0.7425]], "relaxed_in": "r²SCAN", "starting_structure": "a calculated one from the Open Quantum Materials Database"}, "values": {"unscreened_plasma_energy_of_free_electrons_eV": 3.53, "least_unscreened_plasma_energy_over_polarisations_eV": 3.42, "polarisation_of_plasmon_and_onset": "none, as they are those of the mean ε", "lowest_plasmon_eV": 20.46, "interband_onset_eV": null, "reflectance_percent": {"450 nm": 52, "550 nm": 56, "633 nm": 55, "650 nm": 55}, "permittivity_at_633_nm": {"ε1": 5.1, "ε2": 26}, "interband_ε2": {"0.5 eV": 110, "0.75 eV": 50, "1 eV": 28, "1.25 eV": 27, "1.5 eV": 24, "2 eV": 26, "3 eV": 18, "5 eV": 8.4}, "colour_CIELAB": {"L*": 79, "a*": -2, "b*": 3, "C*": 3}, "sunlight_absorbed_by_an_opaque_piece_percent": 42, "daylight_through_a_10_nm_film_percent": 18, "width_of_hyperbolic_range_eV": 0.0, "absorption_of_a_small_sphere_in_water_um2_per_um3": {"400 to 700 nm": 12, "700 to 1350 nm": 5.0}, "mean_interband_ε2_from_800_to_2500_nm": 41}, "ground_state": {"method": "r²SCAN", "program": "dft", "energy_above_hull_meV_per_atom": 43, "magnetic_order": "antiferromagnetic", "kind_of_order_is_decided_in_this_method": false}, "notes_on_the_results": {"notes": ["The free electrons' plasma energy is 3.53 eV (3.4 across c and 3.7 along c). The mean ε₁ first rises through zero at 1.10 eV, but with an ε₂ of 28 that is too damped to count as a plasmon. The lowest zero that is sharp, or has little loss, is the plasmon at 20.46 eV.", "Up to 8 eV, the mean ε₂ of the transitions between bands has a local peak of 10 at 6.4 eV. It is already over 1 at 0.3 eV, the lowest energy that is looked at, so no onset is given. A clear window, in which it stays under 1 just above the plasmon, is looked for only where the plasmon lies under 5 eV.", "At 633 nm, depending on the polarisation, it reflects 52% across c and 60% along c, a contrast of 8 points.", "The absorption of a small sphere of it in water has no strong, clear peak between 0.5 and 5 eV, but rises to 46 μm² per μm³ by 5 eV. The sphere's plasmon needs ε₁ near −3.5 and a small ε₂.", "From 1.96 eV to 3.12 eV, ε₁ is negative for one polarisation and positive for another, and that is the widest of several such stretches. But to count as hyperbolic it has to be larger in size than ε₂ in both, and no such range is 0.05 eV wide. Within that stretch it comes nearest at 2.23 eV, where ε is 5.4 + 24i across c and −5.8 + 25i along c.", "The remaining notes are on the crystal's structure and ground state.", "The crystal lies 43 meV per atom above another structure of this formula, one built by analogy with a form of TaFeGe, in space group Pnma.", "The magnetic order is undecided, since the lowest states are too close to rank with confidence. Only some starts reach its moments, and DFT often gives such a metal moments that the real one lacks, so this one's may not be real."]}, "run_times": {"this_property": ["r²SCAN single point with independent-particle optics (6 atoms, 968 k-points, 484-point k-mesh for the optics, 91 bands, k·p interpolation between the k-points, spin-polarised): 99 s on 4 vCPUs (AMD EPYC)."]}}